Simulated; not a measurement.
{"formula": "Cs3LaBi2Te6", "space_group": "C2/m", "property": "orbital make-up of the electronic states", "method": {"name": "r²SCAN+rVV10, with Löwdin's projections of the states", "program": "our DFT code", "known_error": "In our tests on 61 crystals, our DFT code and VASP agreed within 0.05 eV on a centre and 1 point on a share nine times in ten, but another choice of orbitals often changes a share by 10 to 60% of itself, and typically moves a centre by 0.1 eV, or by 0.3 for an early metal's d and 0.7 for a metal's p."}, "notes": ["Our DFT code projects the states on free atoms' orbitals, made orthogonal by Löwdin's method, and our own script averages over energy, so counts and shares are approximate.", "A shell's centre is the mean energy of the middle 80% of its filled states, over all its element's atoms, and its marks are the means around their 10% and 90% points. Its count includes its share of the bonds, so a formally empty shell has one too.", "Energies are from the valence-band top, and states are counted down to −12 eV, or −17 for Cs 5p, La 5d, Bi 6s, Bi 6p, Te 5s and Te 5p. A shell may have gaps between its marks, so its centre is a mean and needn't be a level. Weight in a distant band can pull a mark far out, and the centre too.", "The shares of the highest filled and the lowest empty state are means over any states that are degenerate with them. Those within 0.3 eV can differ, since a flatter band nearby can outweigh that state.", "The rest of the states lies in shells that aren't named, such as most elements' outer s, or in no orbital, as between the atoms. Most metals' empty p shells aren't projected on, so their neighbours' counts and shares take in part of that weight.", "The empty d shell of Cs isn't projected on, so the other atoms' shares take in part of that weight.", "The d shell of La is wide enough to take in part of the neighbours' states, so its weight in the filled states can be too high.", "The f shell of La is empty in the free atom, so its count is mixed in from other states, and its weight in the filled states depends much on the projection.", "r²SCAN puts the empty f levels of La too low, so their share of the lowest empty states can be too high.", "These states are calculated without spin–orbit coupling, which would split Bi 6p, Cs 5p and Te 5p.", "The remaining notes are on the crystal's structure and ground state.", "Without spin–orbit coupling, the gap in r²SCAN+rVV10 of a compound of Pb, Bi or Po can be far wider than the real one, as it is in PbTe and Bi₂Te₃.", "With spin–orbit coupling a gap in r²SCAN+rVV10 is usually too narrow, so it needn't be nearer the real one than the gap without."], "values": {"filled_shells": {"Cs 5p": {"electrons_per_atom": 6.0, "centre_eV": -8.32, "lower_mark_eV": -8.7, "upper_mark_eV": -8.1}, "La 5d": {"electrons_per_atom": 1.8, "centre_eV": null, "lower_mark_eV": null, "upper_mark_eV": -0.4}, "La 4f": {"electrons_per_atom": 0.2, "centre_eV": -0.46, "lower_mark_eV": -2.8, "upper_mark_eV": -0.1}, "Bi 6s": {"electrons_per_atom": 2.0, "centre_eV": -10.07, "lower_mark_eV": -11.7, "upper_mark_eV": -3.9}, "Bi 6p": {"electrons_per_atom": 2.5, "centre_eV": null, "lower_mark_eV": null, "upper_mark_eV": -1.6}, "Te 5s": {"electrons_per_atom": 1.8, "centre_eV": -9.64, "lower_mark_eV": -10.8, "upper_mark_eV": -7.9}, "Te 5p": {"electrons_per_atom": 4.7, "centre_eV": -1.08, "lower_mark_eV": -3.0, "upper_mark_eV": -0.2}}, "shares_within_0.3_eV_of_the_valence_band_top_percent": {"Te 5p": 89, "Bi 6s": 4, "La 5d": 2, "La 4f": 2, "Bi 6p": 1, "the rest": 3}, "shares_within_0.3_eV_of_the_conduction_band_bottom_percent": {"Bi 6p": 49, "Te 5p": 21, "La 5d": 9, "Te 5s": 6, "La 4f": 4, "the rest": 11}, "shares_of_the_highest_filled_state_percent": {"Te 5p": 87, "Bi 6s": 9, "La 4f": 2, "the rest": 2}, "shares_of_the_lowest_empty_state_percent": {"Bi 6p": 50, "Te 5p": 22, "Te 5s": 10, "La 4f": 3, "the rest": 15}}, "structure": {"cell": {"a": 8.033, "b": 13.914, "c": 9.266, "beta": 106.81}, "sites": [["Cs", "2a", 0, 0, 0], ["Cs", "4g", 0, 0.3361, 0], ["La", "2d", 0, 0.5, 0.5], ["Bi", "4h", 0, 0.1669, 0.5], ["Te", "4i", 0.224, 0, 0.6951], ["Te", "8j", 0.2362, 0.3295, 0.6966]], "relaxed_in": "r²SCAN+rVV10", "starting_structure": "a calculated one from the Alexandria database"}, "ground_state": {"method": "r²SCAN+rVV10", "program": "our DFT code", "energy_above_hull_meV_per_atom": 7, "magnetic_order": "none"}, "notes_on_the_results": {"notes": ["Part of La 5d lies far down, among the s bands, which pull its lower mark down to −8.5 eV, and can pull its centre too, which comes out at −1.86 eV, so neither is given as a value.", "Part of Bi 6p lies far down, among the s bands, which pull its lower mark down to −8.0 eV, and can pull its centre too, which comes out at −2.83 eV, so neither is given as a value.", "The highest energy at which Cs 5p holds most of the states is −7.71 eV, with no empty range between that and the next filled states."]}, "run_times": {"this_property": ["Our DFT code, r²SCAN+rVV10 single point with density of states (12 atoms, 48 k-points, 567-point k-mesh for the density of states): 39 s on 16 vCPUs (AMD EPYC)."]}}